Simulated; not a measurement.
{"formula": "GdCBr", "space_group": "C2/m", "property": "magnetic moments under pressure", "method": {"name": "r²SCAN+rVV10, from cells of slightly less and more volume with the shape and atoms relaxed, at 0 K", "program": "dft", "known_error": "In our tests of r²SCAN on three strongly magnetic metals, the net moment's fall with pressure was within 12% of the measured one in two of them, but three times too small in YFe₂, and in 29 crystals whose d ln m/d ln V was 1 or more, another meta-GGA found no magnetic order in half, and typically differed by a factor of two in the rest."}, "notes": ["Its molecules, chains or layers are only weakly bound to one another, so the modulus, and any slope per GPa, is rough.", "The remaining notes are on the crystal's structure and ground state.", "Without a U, r²SCAN+rVV10 can turn an insulating oxide or halide with moments into a metal."], "caution": "The crystal's structure or ground state is in some doubt; see the notes after the results.", "values": {"log_moment_slope_with_log_volume": 0.02, "hydrostatic_bulk_modulus_GPa": 30.2}, "structure": {"cell": {"a": 7.034, "b": 3.83, "c": 9.974, "beta": 99.9}, "sites": [["Gd", "4i", 0.0906, 0, 0.35], ["C", "4i", 0.4124, 0, 0.4626], ["Br", "4i", 0.2978, 0, 0.8412]], "relaxed_in": "r²SCAN+rVV10", "starting_structure": "a calculated one from the Materials Project"}, "ground_state": {"method": "r²SCAN+rVV10", "program": "dft", "energy_above_hull_meV_per_atom": 0, "magnetic_order": "antiferromagnetic"}, "notes_on_the_results": {"notes": ["With 2% less and more volume (steps of 0.02 in ln V), and the shape and atoms relaxed, in the same magnetic order, the pressure changes by +0.69 and −0.52 GPa, which is a bulk modulus of 30.2 GPa. Each 1% of volume changes a by 0.20%, b by 0.17% and c by 0.62%, and the angles too.", "The integral of the spin density's size, which is 2.42 μB per atom, changes by −0.05% when squeezed and by +0.05% when stretched, so d ln m/d ln V is 0.02.", "The remaining notes are on the crystal's structure and ground state.", "r²SCAN+rVV10 can choose the wrong magnetic order in a metal."]}, "run_times": {"this_property": ["r²SCAN+rVV10 relaxation in a fixed cell, 9 runs (12 atoms, 405 k-points, spin-polarised): from 33 s (3 steps) to 57 s (4 steps) on 16 vCPUs (AMD EPYC), summing to 6.5 min."]}}